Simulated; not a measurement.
{"material": "A free film of polar orthorhombic (Pca2₁) Hf0.5Zr0.5O2 with (001) faces, 7 layers of cations thick, at its crystal's own lattice, bare", "series": ["A free film of polar orthorhombic (Pca2₁) Hf0.5Zr0.5O2 with (001) faces, at its crystal's own lattice, bare. What changes is the thickness.", "A free film of a compound in the phase polar orthorhombic (Pca2₁) with (001) faces, 7 layers of cations thick, at its crystal's own lattice, bare. What changes is the compound.", "A free film of Hf0.5Zr0.5O2 with faces that come from the fluorite cube's {100}, 7 layers of cations thick, at its crystal's own lattice, bare. What changes is the phase and its face."], "method": "Plane-wave PAW DFT in VASP 6.6.1, with static nuclei and a 600 eV cutoff, on a neutral periodic film of Zr7Hf7O28 with 14 Å of vacuum and a dipole correction. It was cut from the crystal's r²SCAN+rVV10 structure (indexed on a cell of 5.249, 5.038 and 5.061 Å at 90.0°, 90.0° and 90.0°), with a face of 5.038 × 5.249 Å at 90.0°. Hf and Zr fill alternate planes, which cross the film. Energies are on a 2×2 k-mesh that is shifted off Γ. Levels are on a 2×2 one with Γ, which can miss a band's edge, and so are HSE06's energies, as differences from r²SCAN+rVV10's. One-shot HSE06 is HSE06's energy and levels on r²SCAN+rVV10's orbitals, without self-consistency. There is no vibrational energy, substrate or electrode. The learned potential PET-MAD, with an electrostatic term of ours, relaxed 324 arrangements of a face on 1 cut between the layers of cations, with the inside held, and then 50 whole films. It also relaxed 4 starts made from the forms that like films take at another thickness or strain, in a smaller cell or in a like compound, or from its own with Hf and Zr exchanged. This film comes from such a start. With steps from PET-MAD, r²SCAN+rVV10 relaxed 11 structures, and this is the lowest. The others ended +0.41, +0.61, +0.62, +0.73, +0.82, +0.88, +0.89, +1.76, +1.76 and +1.76 eV from it. One that only DFT keeps may have little or no barrier against leaving its phase. No larger cell was searched, and no other phase unless this film or a like one fell into it. Every atom was free, with no symmetry. The other functionals' values are single points on that structure and on its crystal's. By our own marks, a film keeps its phase if at most a twentieth of its middle layers' bonds break, as few are new, and as vectors they lie within 0.35 Å of the crystal's on average. A bond that moves by over 1.2 Å counts as broken.", "known_errors": ["r²SCAN+rVV10's bare surface energies, as means over Wulff shapes, against 17 measured on oxides, nearly all by calorimetry on powders: 28% off on average (our mark is 25%), and 7 are too large in size; the changes between them are 79% off (mark 50%), and 37 of 49 go the right way. This missed our marks. The measurements disagree too: monoclinic ZrO2 has 3.45 J/m² by its heat of solution (Radha et al., 2009), and 1.93 by that of adsorbing water (Drazin and Castro, 2015).", "r²SCAN+rVV10's shifts of the outer atoms, against 18 from diffraction on TiO2, Al2O3, MgO and ZnO: 64% off on average (our mark is 40%), and 12 are too large in size; 16 of 18 have the right sign. This missed our marks.", "The crystals' ionisation energies in HSE06, one-shot or self-consistent, against 9 from photoemission on oxides and GaN: 7% off on average (our mark is 10%), and 3 are too large in size; the changes between them are 71% off (mark 50%), and 24 of 27 go the right way. This missed our marks.", "A search with twice the effort, from another seed, found a lower form, by over 0.02 J/m², in 0 of 40 bare films that keep their phase. The largest gain was 0.00 J/m², or 0% of their mean surface energy.", "The records give the forms so found, but a film with no such start may have missed as much.", "In PBEsol, Quantum ESPRESSO's energies for each area differ from VASP's by 1.1% on average, in 82 of our bare films.", "On average over the 306 of our bare Hf0.5Zr0.5O2 films that had both, one-shot HSE06 differs from self-consistent HSE06 by 0.2% in the energy for each area, +0.05 eV (+0.6%) in the ionisation energy and +0.13 eV (+2.4%) in the gap."], "doubts": ["Some of these results are doubtful; see the notes after them."], "thickness_at_the_crystal's_density_nm": 1.77, "r²SCAN+rVV10_phase": "Of the 56 bonds that its middle has as cut, it has broken 8, and it has made 4 new. As vectors they lie 0.55 Å from the crystal's. The coordination there is 6.6. So it has left its phase, as it was cut. Of the compound's crystals that we calculated, each turned and strained to fit, the nearest to its middle is monoclinic (P2₁/c), with the atoms a root-mean-square 0.06 Å off, and the next is non-polar orthorhombic (Pbcn), at 0.39 Å.", "energies": {"about": "The film's energy over that of its crystal, for the area of its two faces, so it's their mean.", "excess_energy_J_per_m2": {"r²SCAN+rVV10": 1.785, "r²SCAN": 1.469, "PBEsol": 1.405, "LDA": 1.727, "one-shot HSE06": 1.294, "HSE06": 1.29, "spread_as_percent_of_the_main_value": 28}, "the_compound's_usual_phase": "monoclinic (P2₁/c)", "the_film's_energy_over_that_phase's_crystal_meV_per_cation": {"r²SCAN+rVV10": 460.3, "r²SCAN": 401.7, "PBEsol": 387.0, "LDA": 451.0, "one-shot HSE06": 371.9, "HSE06": 371.3}, "its_own_crystal's_part_of_that_meV_per_cation": {"r²SCAN+rVV10": 39.3, "r²SCAN": 55.3, "PBEsol": 55.8, "LDA": 43.9, "one-shot HSE06": 66.7, "HSE06": 67.1}}, "r²SCAN+rVV10_stress": {"about": "The film's stress beyond its crystal's, as the mean of its two faces. It's positive where a face would shrink, and x is along the cell's first axis.", "excess_stress_N_per_m": {"xx": 0.5, "yy": 4.58, "xy": 0.21}}, "r²SCAN+rVV10_polarisation": {"the_crystal's_bound_charge_by_formal_charges": "0.91 e on each face of the cell (55 μC/cm²), positive on the bottom"}, "levels_eV": {"the_top's_vacuum_over_the_bottom's": {"r²SCAN+rVV10": -0.07, "r²SCAN": -0.07, "PBEsol": -0.06, "LDA": -0.07, "HSE06": -0.08}, "about_the_edges": "Against the vacuum beside each face. The film's own edges are its last filled and first empty levels, wherever in the film they lie.", "the_film's_own_edges": {"r²SCAN+rVV10": {"top": {"ionisation_energy": 7.33, "electron_affinity": 3.27}, "bottom": {"ionisation_energy": 7.41, "electron_affinity": 3.34}, "gap": 4.06}, "one-shot HSE06": {"top": {"ionisation_energy": 8.09, "electron_affinity": 2.83}, "bottom": {"ionisation_energy": 8.17, "electron_affinity": 2.9}, "gap": 5.27}, "HSE06": {"top": {"ionisation_energy": 8.04, "electron_affinity": 2.89}, "bottom": {"ionisation_energy": 8.12, "electron_affinity": 2.97}, "gap": 5.15}}}, "r²SCAN+rVV10_structure": {"about": "Coordinations are Hoppe's effective ones, with their weighted bond lengths. An anion's charge is Bader's, with its hydrogens'. A face's anions are those down to 1.2 Å under its outer layer of cations.", "space_group_within_0.05_A": "P1", "its_cut_leaves_two_like_faces": false, "the_crystal": {"coordination": 6.8, "bond_A": 2.139, "bader_charge_e": 2.67, "anions": ["4 O on 3 cations at 2.11 Å, -1.33 e", "4 O on 4 cations at 2.18 Å, -1.34 e"]}, "layers_of_cations_from_the_top": {"coordination": [4.9, 6.4, 6.6, 6.7, 6.6, 6.3, 4.9], "bond_A": [2.062, 2.122, 2.129, 2.13, 2.129, 2.121, 2.058], "bader_charge_e": [2.6, 2.66, 2.66, 2.66, 2.66, 2.66, 2.59]}, "spacings_between_them_A": [2.636, 2.636, 2.614, 2.627, 2.626, 2.656], "their_changes_from_the_crystal's_percent": [4.2, 4.2, 3.3, 3.8, 3.8, 5.0], "each_face's_anions_and_any_foreign_ones_inside": {"top": ["2 O on 2 cations at 2.03 Å, -1.28 e", "1 O on 3 cations at 2.05 Å, -1.27 e", "1 O on 4 cations at 2.24 Å, -1.37 e"], "bottom": ["2 O on 2 cations at 2.03 Å, -1.28 e", "1 O on 3 cations at 2.05 Å, -1.28 e", "1 O on 4 cations at 2.24 Å, -1.37 e"]}, "cell_A": [[5.038, 0.0, 0.0], [-0.002, 5.249, 0.0], [0.0, 0.0, 31.9]], "fractional_positions": {"O": "0.2573 0.2059 0.7803; 0.8155 0.6952 0.7682; 0.7348 0.2006 0.7282; 0.3479 0.7572 0.7150; 0.2666 0.2691 0.6998; 0.8925 0.8359 0.6817; 0.7882 0.3310 0.6479; 0.4296 0.7608 0.6289; 0.3326 0.2392 0.6191; 0.9782 0.6688 0.5978; 0.8652 0.1660 0.5665; 0.5099 0.7473 0.5454; 0.4102 0.2587 0.5373; 0.0560 0.8402 0.5156; 0.9410 0.3381 0.4851; 0.5902 0.7633 0.4631; 0.4898 0.2413 0.4549; 0.1368 0.6676 0.4338; 0.0267 0.1674 0.4019; 0.6667 0.7413 0.3814; 0.5710 0.2517 0.3714; 0.2073 0.8270 0.3530; 0.1069 0.3259 0.3180; 0.7289 0.7707 0.3007; 0.6550 0.2498 0.2850; 0.2614 0.6988 0.2720; 0.1972 0.1902 0.2312; 0.7431 0.7082 0.2197", "Zr": "0.4973 0.4560 0.7521; 0.1183 0.5483 0.6591; 0.6376 0.4578 0.5886; 0.2823 0.5458 0.4940; 0.7987 0.4579 0.4243; 0.4390 0.5436 0.3297; 0.9656 0.4633 0.2555", "Hf": "0.0376 0.9708 0.7429; 0.5560 0.0476 0.6707; 0.2041 0.9606 0.5759; 0.7150 0.0443 0.5066; 0.3655 0.9569 0.4116; 0.8799 0.0438 0.3415; 0.5055 0.9506 0.2493"}}, "notes_on_the_results": {"doubts": ["This film has left the phase that it was cut from, so its values are those of the lowest form that was found, and its energy for each area isn't that phase's surface energy. "]}, "run_times": ["a crystal's r²SCAN+rVV10 relaxation in VASP, with steps from PET-MAD, 6 runs (12 to 24 atoms): 219 to 776 s each on 16 vCPUs (AMD EPYC, Intel Xeon).", "a search of the faces with the learned potential PET-MAD, 2 runs (42 atoms): 284 to 577 s each on 16 vCPUs (AMD EPYC, Intel Xeon).", "a film's r²SCAN+rVV10 relaxation in VASP, with steps from PET-MAD, 17 runs (42 atoms): 586 to 3,848 s each on 16 vCPUs (AMD EPYC, Intel Xeon).", "relaxations with the learned potential PET-MAD, 2 runs (42 atoms): 83 to 96 s each on 8 vCPUs (AMD EPYC).", "a film's relaxation in VASP, with steps from PET-MAD, with no result: 2,296 s on 16 vCPUs (AMD EPYC).", "a film's single points in VASP, in r²SCAN+rVV10, r²SCAN, PBEsol and the LDA, with Bader's charges by critic2 (42 atoms): 838 s on 16 vCPUs (AMD EPYC).", "a film's one-shot HSE06 single point in VASP, after one in r²SCAN+rVV10 (42 atoms): 466 s on 16 vCPUs (AMD EPYC).", "a film's HSE06 single point in VASP, after one in r²SCAN+rVV10 (42 atoms): 2,975 s on 32 vCPUs (AMD EPYC).", "a crystal's single points in VASP, in r²SCAN+rVV10, r²SCAN, PBEsol and the LDA, with Bader's charges by critic2 (12 atoms): 192 s on 8 vCPUs (AMD EPYC).", "a crystal's one-shot HSE06 single point in VASP, after one in r²SCAN+rVV10, 3 runs (12 atoms): 125 to 210 s each on 8 vCPUs (AMD EPYC).", "a crystal's HSE06 single point in VASP, after one in r²SCAN+rVV10 (12 atoms): 576 s on 16 vCPUs (Intel Xeon).", "a crystal's single points in VASP, in r²SCAN+rVV10, r²SCAN, PBEsol and the LDA, with Bader's charges by critic2, 2 runs (12 atoms): 215 to 322 s each on 16 vCPUs (AMD EPYC).", "a crystal's HSE06 single point in VASP, after one in r²SCAN+rVV10, 2 runs (12 atoms): 929 to 1,308 s each on 32 vCPUs (AMD EPYC)."]}